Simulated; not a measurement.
{"formula": "K3SrPu2O9", "space_group": "Cm", "property": "band gap", "method": {"name": "HSE06, without phonons or spin–orbit coupling", "program": "dft", "known_error": "We have no test on such magnets, and in our tests on four magnetic dioxides of actinides HSE06 missed the measured gap by 0.3 eV on average."}, "notes": ["The least direct gap is taken within one spin.", "Spin–orbit coupling, which is left out, splits a partly filled f shell, and may change this gap markedly.", "Coordinates of k are in the reciprocal axes of the conventional cell.", "The remaining notes are on the crystal's structure and ground state.", "A partly filled 5f shell has several states in r²SCAN, and a calculation can end in one that is up to 0.1 eV per atom above the lowest, with another gap and another ranking of the magnetic orders. An order of the 5f electrons can distort a crystal far more here than it really does: in our tests it strained a cubic one by 3.5%.", "r²SCAN puts the filled 5f levels of plutonium too high and the empty ones too low, so the real gap may be much wider than r²SCAN's, as it was by 1.5 to 2 eV in our tests of three dioxides.", "r²SCAN can choose the wrong magnetic order, or give one to a crystal that really has none."], "caution": "The crystal's structure or ground state is in some doubt; see the notes after the results.", "values": {"band_gap_eV": 2.42, "gap_type": "between opposite spins", "valence_top_at": "zone-boundary point k = (0.5, 0.5, 0)", "conduction_bottom_at": "zone-boundary point k = (1, 0, −0.5)", "least_direct_gap_eV": 2.59, "least_direct_gap_at": "zone-boundary point k = (0.5, 0.5, −0.5)", "band_gap_with_spin_orbit_eV": null}, "structure": {"cell": {"a": 10.622, "b": 6.103, "c": 7.528, "beta": 90.05}, "sites": [["K", "2a", 0, 0, 0], ["K", "2a", 0.331, 0, 0.6551], ["K", "2a", 0.664, 0, 0.3221], ["Sr", "2a", 0.3327, 0, 0.1594], ["Pu", "2a", 0.0005, 0, 0.5003], ["Pu", "2a", 0.665, 0, 0.8155], ["O", "2a", 0.1636, 0, 0.3666], ["O", "2a", 0.5294, 0, 0.9819], ["O", "2a", 0.8049, 0, 0.643], ["O", "4b", 0.0692, 0.2507, 0.6715], ["O", "4b", 0.2511, 0.2734, 0.9542], ["O", "4b", 0.4346, 0.2735, 0.3451]], "relaxed_in": "r²SCAN", "starting_structure": "a calculated one from the Alexandria database"}, "ground_state": {"method": "r²SCAN", "program": "dft", "energy_above_hull_meV_per_atom": 40, "band_gap_eV": 0.62, "band_gap_with_spin_orbit_eV": 0.5, "magnetic_order": "ferrimagnetic", "kind_of_order_is_decided_in_this_method": false}, "notes_on_the_results": {"notes": ["The valence top is in the majority spin, and the conduction bottom in the other.", "HSE06's result is from a start with a U on the d or f orbitals (but none in the result), which ends 25 meV per atom below the usual start, with no atom moved.", "HSE06 with spin–orbit coupling isn't set up here for magnets. The change that the coupling makes in r²SCAN would leave a gap of 2.29 eV, but what it does to this partly filled shell there needn't hold in HSE06.", "The remaining notes are on the crystal's structure and ground state.", "The crystal's relaxation began in space group P-3m1 with 15 atoms in the primitive cell, and didn't keep that symmetry.", "The ground state's moments on plutonium are the spins alone, without the orbital moments that spin–orbit coupling brings. The real moments on plutonium, and their order, may be quite different, or they may vanish.", "The magnetic order is undecided, since the lowest states are too close to rank with confidence."]}, "run_times": {"this_property": ["HSE06 single point with band energies, 2 runs (15 atoms, 36 k-points, bands at 4 k-points, spin-polarised): 5.0 to 7.2 min each on 16 vCPUs (Intel Xeon).", "PBEsol+U single point, 2 runs (15 atoms, 16 k-points, spin-polarised): 23 to 79 s each on 4 vCPUs (Intel Xeon).", "PBEsol+U search for the lowest filling of the orbitals (15 atoms, 16 k-points, spin-polarised, light settings): 4.9 min on 4 vCPUs (Intel Xeon).", "HSE06 single point (15 atoms, 36 k-points, spin-polarised): 2.7 min on 16 vCPUs (Intel Xeon).", "Together these used 4.4 vCPU-hours."]}}